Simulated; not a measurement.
{"formula": "PdPt3S8", "space_group": "R-3m", "property": "electronic permittivity and Born charges", "method": {"name": "HSE06 perturbation theory, with the ions held, on the structure from r²SCAN+rVV10", "program": "dft", "known_error": "In our tests of HSE06 on 19 crystals without moments, the electronic permittivity was typically 2% from the measured one, and at worst 35% too low."}, "notes": ["The indices and the reflectance, at normal incidence, hold well below the gap and above the vibrations, and the polarisability is by Clausius and Mossotti's relation. A single permittivity is a mean over directions, and the single index and the reflectance follow from the mean electronic permittivity. The principal indices are listed lowest first, and the birefringence is their spread.", "Tensors have x along a and y in the plane of a and b, and a Born tensor is that of the atom at its site's listed position, with a row for each direction of the field. An element's sites are numbered in the structure's order.", "The structure's stability wasn't tested in HSE06.", "The values leave out spin–orbit coupling."], "caution": "Some of these results are doubtful; see the notes after them.", "values": {"electronic_permittivity": 11.4, "refractive_index": 3.37, "principal_refractive_indices": [2.421, 3.759, 3.759], "birefringence": 1.338, "reflectance_below_the_gap": 0.294, "electronic_polarisability_Å3_per_formula_unit": 43.9, "electronic_permittivity_tensor": [[14.1, 0, 0], [0, 14.1, 0], [0, 0, 5.86]], "born_charges_e": [{"site": "Pd", "mean": 2.24, "tensor": [[3.37, 0, 0], [0, 3.37, 0], [0, 0, -0.02]]}, {"site": "Pt", "mean": 2.06, "tensor": [[3.14, 0, 0], [0, 2.97, -0.03], [0, -0.06, 0.07]]}, {"site": "S1", "mean": -0.98, "tensor": [[-1.47, 0, 0], [0, -1.47, 0], [0, 0, -0.01]]}, {"site": "S2", "mean": -1.08, "tensor": [[-1.71, 0.18, -0.14], [0.18, -1.5, 0.08], [-0.12, 0.07, -0.03]]}]}, "structure": {"cell": {"a": 7.046, "c": 16.555}, "sites": [["Pd", "3a", 0, 0, 0], ["Pt", "9e", 0.5, 0, 0], ["S", "6c", 0, 0, 0.2581], ["S", "18h", 0.1662, 0.8338, 0.5913]], "relaxed_in": "r²SCAN+rVV10", "starting_structure": "a calculated one from the Alexandria database"}, "ground_state": {"method": "r²SCAN+rVV10", "program": "dft", "energy_above_hull_meV_per_atom": 34, "magnetic_order": "none"}, "notes_on_the_results": {"notes": ["Where the gap without exact exchange is narrow or closed, as it is here, HSE06's electronic permittivity can be far off.", "The remaining notes are on the crystal's structure and ground state.", "The crystal's relaxation began in space group C2/m with 12 atoms in the primitive cell, and ended within 0.03 Å of the higher symmetry of space group R-3m.", "At its size, the gap in r²SCAN+rVV10 is typically 20 to 40% too narrow, by our tests, and can be under half the real one."]}, "run_times": {"this_property": ["HSE06 single point (12 atoms, 36 k-points): 32 s on 16 vCPUs (Intel Xeon).", "HSE06 DFPT permittivity and Born charges with their ground state (12 atoms, 36 k-points, 6×6×6 k-mesh for the field's response in a reduced basis, 8×8×8 k-mesh for the sum of the electric susceptibility, 2×2×2 k-mesh for the exact exchange in that response): 22 min on 32 vCPUs (Intel Xeon).", "Together these used 12 vCPU-hours."]}}